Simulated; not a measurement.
{"material": "ZrO2 with La on 6.25% of the cation sites, Y on 6.25% of the cation sites and compensating vacancies on 3.12% of the O sites, stress-free", "wanted": "its permittivity, stiffness and piezoelectric constants", "series": ["ZrO2 with 2 La on cation sites, 2 X on cation sites and 2 anion vacancies, in a cell of 32 formula units, stress-free: the element X changes", "Fluorite oxides with 2 La on cation sites, 2 Y on cation sites and 2 anion vacancies, in a cell of 32 formula units, stress-free: the host changes", "ZrO2 with n La on cation sites, n Y on cation sites and n anion vacancies, in a cell of 32 formula units, stress-free: the number n changes"], "method": "Plane-wave PAW DFT in our DFT code, at 0 K, in a neutral periodic cell of 32 formula units, Zr28La2Y2O62, with a smooth cutoff centred at 570 eV (510 in HSE06). Structures were searched with the learned potential PET-MAD, and relaxed on the forces of r²SCAN+rVV10. The cations are in one fixed quasi-random arrangement. Vacancies and guest anions are on the lowest sites that a search of each stress-free phase found. The search for the tetragonal phase leans against forms in which Hf and Zr lose their eighth bond, so such a form can lie lower. The cell's edges are relaxed and its angles held, but for the monoclinic one. Values in r²SCAN, PBEsol, LDA and HSE06 are each relaxed again in that functional, on its own lattice. Gaps are between the last filled and the first empty level on four k-points that include Γ, after a search for lower electronic states. Optical permittivities and Born charges are by perturbation theory, on k-points that our DFT code refines. The ions' harmonic response, the stiffness and the Berry phases are by finite differences on the k-point (¼, ¼, ¼), and in HSE06 on those four points.", "definitions": "Permittivities are relative and at fixed strain, stiffnesses are at fixed field, and piezoelectric constants are the proper ones. All are those of one domain, with no part from moving walls, hopping defects or a change of phase. Axes 1, 2 and 3 are x, y and z, which lie along or near each cell's a, b and c. In the polar phase a is the long axis, and c points along the polarisation as counted from the fluorite structure. The tetragonal phase has a cell like the fluorite's, and its fourfold axis is that of its largest shift, which is usually a. d33f is along c, with the plane across it clamped. A mean is a third of the trace. The effective polar frequency is that at which one vibration with all the Born charges' strength would give the ions' part of the permittivity. The shifts are means along axis 3, for a field or a strain along it, and linearity is tested only there. Coordinations are Hoppe's effective ones.", "known_errors": ["Mean errors of r²SCAN+rVV10 against measurements at room temperature, with marks that were set beforehand: monoclinic and polar fluorites' static permittivity, 17% on 4 values (mark 25%); bulk yttria-stabilised zirconia's static permittivity, 21% on 4 values (mark 20%) and 44% on 1 change with doping, which misses; doped tetragonal and cubic films' static permittivity, 41% on 6 values (mark 25%), which misses; yttria-stabilised zirconia's optical permittivity, 9% on 1 value (mark 10%).", "For HfO2 and its alloys alone, the sizes were off by these amounts: static permittivity −31 to +145% (8 values).", "For ZrO2 and its alloys alone, the sizes were off by these amounts: static permittivity −11 to +27% (6 values); optical permittivity +9% (1 value).", "Laboratories differ by up to about half on these permittivities. Stiffnesses, piezoelectric constants, strained films and uncompensated vacancies weren't checked against measurements.", "Against denser k-meshes, in one or two doped cells, the semilocal permittivities, stiffnesses and e33 moved by 0.2% at most, and the shears' e by under 2%, but the one k-point splits tetragonal HfO2's two equal principal values by up to 6%.", "In 16 polar cells VASP, along our DFT code's patterns of shifts, differed on average by 2.9% in the ions' part of ε33, 3.7% in e33 and 0.6% in C33.", "In 3 doped hafnias, the standard deviation between two or three quasi-random arrangements was 0 to 2% in the monoclinic phase's mean static permittivity, 1 to 5% in the polar one's, 18 to 39% in the tetragonal one's and 7 to 43% in e33.", "In 5 doped zirconias, the standard deviation between two or three quasi-random arrangements was 0 to 1% in the monoclinic phase's mean static permittivity, 1 to 10% in the polar one's, 2 to 7% in the tetragonal one's and 3 to 32% in e33."], "doubts": ["Some of these results are doubtful; see the notes after them."], "phases": {"polar orthorhombic (Pca2₁)": {"mean_static_permittivity": {"r²SCAN+rVV10": 31.0, "r²SCAN": 29.7, "PBEsol": 33.0, "HSE06": 28.3}, "static_permittivity_11_22_33": {"r²SCAN+rVV10": [22.6, 27.9, 42.6], "r²SCAN": [22.9, 28.7, 37.4], "PBEsol": [23.9, 29.9, 45.2], "HSE06": [22.2, 27.6, 35.0]}, "mean_optical_permittivity": {"r²SCAN+rVV10": 4.9, "r²SCAN": 4.88, "PBEsol": 5.34, "HSE06": 4.55}, "e33_C_per_m2": {"r²SCAN+rVV10": -0.18, "r²SCAN": -0.33, "PBEsol": 0.11, "HSE06": -0.18}, "e31_C_per_m2": {"r²SCAN+rVV10": 1.41, "r²SCAN": 0.39, "PBEsol": 1.83, "HSE06": 0.29}, "e32_C_per_m2": {"r²SCAN+rVV10": -1.01, "r²SCAN": -0.96, "PBEsol": -0.76, "HSE06": -0.83}, "e15_C_per_m2": {"r²SCAN+rVV10": 0.14, "r²SCAN": 0.03, "PBEsol": 0.19, "HSE06": 0.03}, "e24_C_per_m2": {"r²SCAN+rVV10": 1.04, "r²SCAN": 0.93, "PBEsol": 1.05, "HSE06": 0.83}, "d33_pm_per_V": {"r²SCAN+rVV10": 0.8, "r²SCAN": 0.2, "PBEsol": 1.7, "HSE06": 0.6}, "d31_pm_per_V": {"r²SCAN+rVV10": 13.0, "r²SCAN": 4.4, "PBEsol": 17.0, "HSE06": 3.4}, "d32_pm_per_V": {"r²SCAN+rVV10": -8.4, "r²SCAN": -4.4, "PBEsol": -9.1, "HSE06": -3.6}, "d15_pm_per_V": {"r²SCAN+rVV10": 5.7, "r²SCAN": 1.4, "PBEsol": 8.3, "HSE06": 1.2}, "d24_pm_per_V": {"r²SCAN+rVV10": 25.1, "r²SCAN": 18.0, "PBEsol": 28.2, "HSE06": 15.1}, "d33f_pm_per_V": {"r²SCAN+rVV10": 0.89, "r²SCAN": -0.25, "PBEsol": 2.09, "HSE06": 0.13}, "C11_C22_C33_GPa": {"r²SCAN+rVV10": [313, 375, 375], "r²SCAN": [313, 370, 371], "PBEsol": [296, 365, 363], "HSE06": [313, 382, 381]}, "C23_C13_C12_GPa": {"r²SCAN+rVV10": [135, 107, 140], "r²SCAN": [131, 104, 133], "PBEsol": [133, 103, 135], "HSE06": [132, 100, 130]}, "C44_C55_C66_GPa": {"r²SCAN+rVV10": [53, 53, 73], "r²SCAN": [57, 54, 74], "PBEsol": [50, 48, 68], "HSE06": [60, 53, 74]}, "Hill_bulk_and_shear_moduli_GPa": {"r²SCAN+rVV10": [199, 73], "r²SCAN": [197, 77], "PBEsol": [190, 68], "HSE06": [197, 79]}, "gap_eV": {"r²SCAN+rVV10": 4.09, "r²SCAN": 4.1, "PBEsol": 3.61, "HSE06": 5.23}, "lattice_constants_A": {"r²SCAN+rVV10": [5.266, 5.129, 5.163], "r²SCAN": [5.284, 5.139, 5.176], "PBEsol": [5.248, 5.117, 5.15], "HSE06": [5.266, 5.124, 5.16]}, "no_value": {"LDA": "It relaxed to a structure nearer to the tetragonal phase. It ended 0.33 Å rms from the pure tetragonal phase, with 4 atoms over 0.7 Å from its sites, and 25% of the way to the antipolar phase."}, "what_explains_them_in_r²SCAN+rVV10": {"volume_per_cation_site_A3": 34.87, "density_g_per_cm3": 5.956, "by_element": {"La": {"coordination": 6.9, "bond_A": 2.415, "bader_charge_e": 2.15, "mean_born_charge_e": 4.3, "shift_against_O_pm_per_MV_per_cm": 5.47, "shift_against_O_pm_per_percent_of_strain": -1.13}, "Zr": {"coordination": 6.5, "bond_A": 2.141, "bader_charge_e": 2.68, "mean_born_charge_e": 5.31, "shift_against_O_pm_per_MV_per_cm": 10.15, "shift_against_O_pm_per_percent_of_strain": -0.25}, "Y": {"coordination": 6.9, "bond_A": 2.298, "bader_charge_e": 2.25, "mean_born_charge_e": 4.0, "shift_against_O_pm_per_MV_per_cm": 9.17, "shift_against_O_pm_per_percent_of_strain": -0.46}, "O": {"coordination": 3.3, "bond_A": 2.154, "bader_charge_e": -1.35, "mean_born_charge_e": -2.67}}, "largest_shear_stress_that_the_held_shape_leaves_GPa": 0.5, "anions'_mean_polar_shift_A": 0.207, "vacancies'_and_guest_anions'_sites": [{"what": "anion vacancy", "bonded_sites": ["La", "Zr", "Zr"], "nearest_dopant_A": 2.1, "nearest_vacancy_A": 5.9}, {"what": "anion vacancy", "bonded_sites": ["Zr", "Zr", "Zr"], "nearest_dopant_A": 3.6, "nearest_vacancy_A": 5.9}], "effective_polar_frequency_per_cm": 257, "ions'_part_of_the_permittivity_33": {"linear": 37.7, "between fields of ±1 MV/cm": 188.9}, "with_the_ions_clamped": {"e33_C_per_m2": 0.47, "C33_GPa": 415}, "ions'_part_of_e33_C_per_m2": {"linear": -0.65, "between strains of ±0.5%": -0.66}}}, "tetragonal (P4₂/nmc)": {"mean_static_permittivity": {"r²SCAN+rVV10": 34.8, "r²SCAN": 40.8, "PBEsol": 36.7, "LDA": 32.3, "HSE06": 37.6}, "static_permittivity's_principal_values": {"r²SCAN+rVV10": [24.3, 35.5, 44.5], "r²SCAN": [24.4, 40.4, 57.5], "PBEsol": [26.5, 36.6, 47.2], "LDA": [25.4, 32.2, 39.5], "HSE06": [24.4, 37.3, 51.1]}, "mean_optical_permittivity": {"r²SCAN+rVV10": 4.98, "r²SCAN": 4.95, "PBEsol": 5.43, "LDA": 5.43, "HSE06": 4.61}, "Hill_bulk_and_shear_moduli_GPa": {"r²SCAN+rVV10": [195, 69]}, "gap_eV": {"r²SCAN+rVV10": 4.39, "r²SCAN": 4.41, "PBEsol": 3.89, "LDA": 3.91, "HSE06": 5.56}, "lattice_constants_A": {"r²SCAN+rVV10": [5.19, 5.141, 5.14], "r²SCAN": [5.216, 5.152, 5.149], "PBEsol": [5.167, 5.128, 5.128], "LDA": [5.118, 5.088, 5.087], "HSE06": [5.19, 5.136, 5.134]}, "share_of_Hf_and_Zr_with_eight_bonds_of_those_that_vacancies_allow": {"r²SCAN+rVV10": 0.81, "r²SCAN": 0.76, "PBEsol": 0.81, "LDA": 0.81, "HSE06": 0.81}, "what_explains_them_in_r²SCAN+rVV10": {"volume_per_cation_site_A3": 34.28, "density_g_per_cm3": 6.057, "by_element": {"La": {"coordination": 7.8, "bond_A": 2.438, "bader_charge_e": 2.15, "mean_born_charge_e": 4.23, "shift_against_O_pm_per_MV_per_cm": 0.82}, "Zr": {"coordination": 6.8, "bond_A": 2.158, "bader_charge_e": 2.69, "mean_born_charge_e": 5.39, "shift_against_O_pm_per_MV_per_cm": 1.25}, "Y": {"coordination": 7.3, "bond_A": 2.322, "bader_charge_e": 2.26, "mean_born_charge_e": 4.01, "shift_against_O_pm_per_MV_per_cm": 0.95}, "O": {"coordination": 3.4, "bond_A": 2.174, "bader_charge_e": -1.36, "mean_born_charge_e": -2.7}}, "largest_shear_stress_that_the_held_shape_leaves_GPa": 0.4, "anions'_mean_tetragonal_shift_along_a_b_c_A": [0.15, 0.04, 0.06], "vacancies'_and_guest_anions'_sites": [{"what": "anion vacancy", "bonded_sites": ["Zr", "Zr", "Zr", "Zr"], "nearest_dopant_A": 4.1, "nearest_vacancy_A": 6.1}, {"what": "anion vacancy", "bonded_sites": ["Zr", "Zr", "Zr", "Zr"], "nearest_dopant_A": 4.1, "nearest_vacancy_A": 6.1}], "effective_polar_frequency_per_cm": 243, "ions'_part_of_the_permittivity_33": {"linear": 30.9, "between fields of ±1 MV/cm": 31.0}}}, "monoclinic (P2₁/c)": {"mean_static_permittivity": {"r²SCAN+rVV10": 20.6, "r²SCAN": 20.9, "PBEsol": 21.2, "LDA": 20.0, "HSE06": 20.0}, "static_permittivity's_principal_values": {"r²SCAN+rVV10": [17.6, 21.1, 23.0], "r²SCAN": [17.9, 21.5, 23.3], "PBEsol": [18.3, 21.7, 23.6], "LDA": [17.3, 20.4, 22.3], "HSE06": [17.4, 20.5, 22.1]}, "mean_optical_permittivity": {"r²SCAN+rVV10": 4.77, "r²SCAN": 4.73, "PBEsol": 5.16, "LDA": 5.16, "HSE06": 4.4}, "Hill_bulk_and_shear_moduli_GPa": {"r²SCAN+rVV10": [158, 81]}, "gap_eV": {"r²SCAN+rVV10": 4.22, "r²SCAN": 4.23, "PBEsol": 3.73, "LDA": 3.71, "HSE06": 5.35}, "lattice_constants_A": {"r²SCAN+rVV10": [5.316, 5.174, 5.258], "r²SCAN": [5.346, 5.199, 5.261], "PBEsol": [5.317, 5.179, 5.239], "LDA": [5.263, 5.133, 5.206], "HSE06": [5.338, 5.199, 5.239]}, "what_explains_them_in_r²SCAN+rVV10": {"angles_deg": [90.0, 90.0, 97.6], "volume_per_cation_site_A3": 35.83, "density_g_per_cm3": 5.795, "by_element": {"La": {"coordination": 7.0, "bond_A": 2.421, "bader_charge_e": 2.15, "mean_born_charge_e": 4.25, "shift_against_O_pm_per_MV_per_cm": 0.67}, "Zr": {"coordination": 6.5, "bond_A": 2.139, "bader_charge_e": 2.67, "mean_born_charge_e": 5.23, "shift_against_O_pm_per_MV_per_cm": 0.62}, "Y": {"coordination": 6.1, "bond_A": 2.249, "bader_charge_e": 2.24, "mean_born_charge_e": 4.02, "shift_against_O_pm_per_MV_per_cm": 0.68}, "O": {"coordination": 3.3, "bond_A": 2.151, "bader_charge_e": -1.35, "mean_born_charge_e": -2.63}}, "largest_shear_stress_that_the_held_shape_leaves_GPa": 0.7, "vacancies'_and_guest_anions'_sites": [{"what": "anion vacancy", "bonded_sites": ["Y", "Zr", "Zr"], "nearest_dopant_A": 2.1, "nearest_vacancy_A": 8.7}, {"what": "anion vacancy", "bonded_sites": ["Y", "Zr", "Zr"], "nearest_dopant_A": 2.2, "nearest_vacancy_A": 8.7}], "effective_polar_frequency_per_cm": 325, "ions'_part_of_the_permittivity_33": {"linear": 16.2, "between fields of ±1 MV/cm": 16.2}}}}, "changes": {"from": "ZrO2, stress-free", "the polar phase's mean static permittivity": {"r²SCAN+rVV10": 6.0, "r²SCAN": 3.9, "PBEsol": 6.6, "HSE06": 3.5, "methods_agree_on_the_sign": "yes"}, "the polar phase's e33, in C/m²": {"r²SCAN+rVV10": 1.48, "r²SCAN": 1.15, "PBEsol": 1.67, "HSE06": 1.23, "methods_agree_on_the_sign": "yes"}, "the polar phase's d33 with its plane clamped, in pm/V": {"r²SCAN+rVV10": 5.32, "r²SCAN": 3.65, "PBEsol": 6.38, "HSE06": 3.69, "methods_agree_on_the_sign": "yes"}, "the tetragonal phase's mean static permittivity": {"r²SCAN+rVV10": -13.9, "r²SCAN": -16.0, "PBEsol": -14.8, "LDA": -7.9, "HSE06": -14.7, "methods_agree_on_the_sign": "yes"}, "the monoclinic phase's mean static permittivity": {"r²SCAN+rVV10": 0.8, "r²SCAN": 0.8, "PBEsol": 0.6, "LDA": 0.5, "HSE06": 0.8, "methods_agree_on_the_sign": "yes"}}, "r²SCAN+rVV10_structure_of_the_polar_phase": {"cell_A": [[10.533, 0.0, 0.0], [0.0, 10.257, 0.0], [0.0, 0.0, 10.327]], "fractional_positions": {"La": "0.9862 0.0056 0.9902; 0.5032 0.5040 0.4927", "Zr": "0.9939 0.9991 0.4986; 0.0131 0.7516 0.7525; 0.0151 0.7624 0.2462; 0.9859 0.4947 0.0000; 0.9813 0.4902 0.5027; 0.0101 0.2615 0.7546; 0.0187 0.2609 0.2559; 0.7600 0.9756 0.7250; 0.7645 0.9952 0.2528; 0.7364 0.7583 0.0008; 0.7601 0.7513 0.4780; 0.7648 0.4919 0.2515; 0.7398 0.2694 0.0134; 0.7471 0.2527 0.4884; 0.4826 0.9961 0.0095; 0.4902 0.9804 0.5072; 0.5117 0.7656 0.7729; 0.5137 0.7620 0.2452; 0.4855 0.4915 0.9943; 0.4887 0.2458 0.7382; 0.2628 0.9901 0.7559; 0.2653 0.9911 0.2620; 0.2323 0.7568 0.0033; 0.2290 0.7561 0.5006; 0.2617 0.4933 0.7502; 0.2642 0.4959 0.2481; 0.2375 0.2627 0.0068; 0.2365 0.2614 0.5049", "Y": "0.7551 0.4799 0.7536; 0.5029 0.2468 0.2446", "O": "0.8592 0.8483 0.8596; 0.8901 0.8567 0.6172; 0.8737 0.8671 0.3692; 0.8759 0.8527 0.1274; 0.9326 0.5905 0.8259; 0.7917 0.5795 0.5642; 0.9156 0.6095 0.3380; 0.8181 0.5956 0.0764; 0.8695 0.3538 0.8866; 0.8885 0.3516 0.6225; 0.8696 0.3630 0.3758; 0.8873 0.3669 0.1325; 0.8676 0.1143 0.8138; 0.8196 0.0802 0.5613; 0.9271 0.1050 0.3353; 0.8188 0.1157 0.1034; 0.6153 0.9105 0.8708; 0.6330 0.8195 0.6183; 0.6200 0.8843 0.3782; 0.6340 0.8958 0.1257; 0.6685 0.6568 0.8370; 0.6636 0.6459 0.3359; 0.5648 0.6636 0.0708; 0.6066 0.3499 0.8705; 0.6304 0.3437 0.6186; 0.6328 0.3815 0.3621; 0.6363 0.4048 0.1146; 0.5902 0.0854 0.6498; 0.6662 0.1354 0.3495; 0.5818 0.1533 0.0600; 0.3680 0.8574 0.8839; 0.3879 0.8617 0.6356; 0.3663 0.8489 0.3835; 0.3836 0.8639 0.1318; 0.4383 0.5853 0.8111; 0.3156 0.6048 0.5814; 0.4229 0.5996 0.3022; 0.3200 0.5944 0.0620; 0.3571 0.3602 0.8705; 0.3772 0.3585 0.6258; 0.3560 0.3619 0.3726; 0.3816 0.3673 0.1151; 0.4105 0.1012 0.8525; 0.3366 0.1112 0.6044; 0.4190 0.0856 0.3585; 0.3336 0.1085 0.1069; 0.1236 0.8791 0.8655; 0.1395 0.8945 0.6209; 0.1146 0.8921 0.3737; 0.1429 0.8873 0.1315; 0.1800 0.6508 0.8286; 0.0581 0.6568 0.5755; 0.1732 0.6549 0.3276; 0.0666 0.6601 0.0756; 0.1134 0.3884 0.8767; 0.1313 0.3934 0.6276; 0.1120 0.3951 0.3789; 0.1353 0.4031 0.1243; 0.1543 0.1407 0.8452; 0.0738 0.1540 0.5913; 0.1744 0.1500 0.3476; 0.0883 0.1691 0.0993"}}, "notes_on_the_results": {"doubts": ["In every method the polar cell lies 29 to 31% of the way from the pure phase to the tetragonal phase, so its piezoelectric constants can be far from an undistorted one's.", "The polar phase's ions don't respond linearly to fields of ±1 MV/cm in r²SCAN+rVV10, so its linear values may hold only for much smaller ones.", "The methods disagree widely on the polar phase's e33, in C/m²: from -0.33 to 0.11.", "In r²SCAN the tetragonal cell has distorted with the cell's own period, and only 76% of the Hf and Zr that could have eight bonds keep them. That can halve its permittivity."]}, "run_times": ["one phase's search with PET-MAD, and its r²SCAN+rVV10 relaxations in our DFT code, 6 runs (94 atoms): 783 to 5,219 s each on 8 vCPUs (AMD EPYC, AMD EPYC 9755, Intel Xeon).", "r²SCAN+rVV10 relaxations and responses to fields and strains, for 3 phases, in our DFT code (94 atoms): 4,058 s on 16 vCPUs (AMD EPYC).", "the phases relaxed again in r²SCAN, in our DFT code, with steps from PET-MAD (94 atoms): 299 s on 8 vCPUs (Intel Xeon).", "r²SCAN relaxations and responses to fields and strains, for 3 phases, in our DFT code (94 atoms): 1,960 s on 16 vCPUs (Intel Xeon).", "the phases relaxed again in PBEsol, in our DFT code, with steps from PET-MAD (94 atoms): 212 s on 8 vCPUs (Intel Xeon).", "PBEsol relaxations and responses to fields and strains, for 3 phases, in our DFT code (94 atoms): 1,361 s on 16 vCPUs (Intel Xeon 6975P-C).", "the phases relaxed again in LDA, in our DFT code, with steps from PET-MAD (94 atoms): 648 s on 8 vCPUs (Intel Xeon).", "LDA relaxations and responses to fields and strains, for 2 phases, in our DFT code (94 atoms): 1,003 s on 16 vCPUs (Intel Xeon).", "HSE06 relaxations and responses to fields and strains, for 3 phases, in our DFT code (94 atoms): 16,595 s on 16 vCPUs (Intel Xeon)."]}